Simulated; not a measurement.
{"formula": "CuN4H12I4", "space_group": "C2/m", "property": "lattice thermal conductivity", "of": {"temperature_K": 600}, "method": {"name": "the phonons' Boltzmann equation by relaxation times, with three-phonon and isotope scattering but none by spins, and wave-like tunnelling between branches, on forces from r²SCAN+rVV10", "program": "The DFT code and phono3py 4.13, with our own scripts for the force constants", "known_error": "In our tests near 300 K, some in PBEsol, crystals that were too anharmonic for this method or had imaginary modes came out at 0.3 to 4 times the measured value."}, "notes": ["The crystal is taken as perfectly ordered, and any mixing of its elements on one kind of site, as in a solid solution, would usually lower the conductivity, and greatly if their masses differ widely.", "The forces are those of the ferromagnetic state that was calculated, at 0 K. Heat that the spins carry is left out, and so is their scattering of phonons. That scattering would lower the lattice's part, above all where the spins are disordered. In our test at 300 K, MnF₂, MnO and MnTe, and NiO and Fe₂O₃ with a U, came out at 0.7 to 1.4 times their measured conductivities, but Cr₂O₃ at 3.4 times.", "Hydrogen's zero-point motion is large, and its effect on the force constants is left out. An element's sites are numbered in the order in which the structure lists them.", "Wavevectors q are in the reciprocal axes of the conventional cell.", "The values leave out spin–orbit coupling.", "The remaining notes are on the crystal's structure and ground state.", "r²SCAN binds monovalent Cu in halides too weakly against divalent Cu and the metal, by 0.3 to 0.5 eV for each Cu atom in our tests against measurement. So it makes the real CuCl, CuBr and CuI unstable, and halides with less Cu too stable.", "Without a U, the gap in r²SCAN+rVV10 of a compound with moments on an open d shell can be several times too narrow.", "With spin–orbit coupling a gap in r²SCAN+rVV10 is usually too narrow, so it needn't be nearer the real one than the gap without.", "r²SCAN+rVV10 can choose the wrong magnetic order, or give one to a crystal that really has none."], "caution": "Some of these results are doubtful; see the notes after them.", "values": {"conductivity_W_per_m_K": null}, "structure": {"cell": {"a": 11.81, "b": 8.773, "c": 6.522, "beta": 111.86}, "sites": [["Cu", "2a", 0, 0, 0], ["N", "8j", 0.093, 0.1657, 0.2115], ["H", "8j", 0.036, 0.2513, 0.2187], ["H", "8j", 0.1358, 0.1285, 0.3701], ["H", "8j", 0.1584, 0.2149, 0.166], ["I", "4i", 0.1992, 0, 0.7814], ["I", "4i", 0.4077, 0, 0.2825]], "relaxed_in": "r²SCAN+rVV10", "starting_structure": "a calculated one from the Materials Project"}, "ground_state": {"method": "r²SCAN+rVV10", "program": "dft", "energy_above_hull_meV_per_atom": 53, "magnetic_order": "ferromagnetic", "kind_of_order_is_decided_in_this_method": false}, "notes_on_the_results": {"notes": ["The conductivity isn't settled, since the fitted force constants give imaginary phonons, among them one of 22i cm⁻¹ at q = (1/2, 1/2, 1/2) (in the Brillouin zone of C2/m), with 71% of its kinetic energy on I (58% on I2 and 13% on I1) and 18% on H, so the crystal may be unstable at 0 K in this method, though the error from the fit or the k-points can be as large in a soft mode.", "With the imaginary modes simply left out, phono3py gives 25 W/(m K) at 600 K, as a mean over directions, with principal values from 17 to 34. That is by relaxation times and tunnelling, and without four-phonon scattering. It may be far off, and counts as no value. In our test in DFT, five real crystals with modes of up to 110i cm⁻¹ came out at 0.3 to 1.9 times their measured conductivities.", "Its harmonic spectrum, by frozen waves, leaves it unsettled whether any mode is imaginary. The lowest came out at 7i cm⁻¹ at the zone-boundary point q = (1, 0, 0).", "The remaining notes are on the crystal's structure and ground state.", "The magnetic order is undecided, since the lowest states are too close to rank with confidence.", "The gap depends on the order: in r²SCAN+rVV10 and on the same k-points, another state, with opposed spins and no net moment, has a gap that is 0.06 eV wider."]}, "run_times": {"this_property": ["Drawing of randomly displaced supercells: 2 s on 4 vCPUs (AMD EPYC).", "r²SCAN+rVV10 single point, 74 runs (spin-polarised): from 11 s (63 atoms, 6 k-points) to 44 s (105 atoms, 12 k-points) on 16 vCPUs (AMD EPYC), summing to 33 min.", "PBEsol+U single point, 4 runs (21 atoms, spin-polarised): from 7 s (24 k-points, light settings) to 11 s (30 k-points) on 4 vCPUs (AMD EPYC), summing to 36 s.", "PBEsol+U search for the lowest filling of the orbitals, 2 runs (21 atoms, 12 k-points, spin-polarised, light settings): 7 to 8 s each on 4 vCPUs (AMD EPYC).", "PBEsol+U relaxation, 2 runs (21 atoms, spin-polarised): 16 s (120 k-points, 2 steps) and 23 s (30 k-points, 13 steps) on 16 vCPUs (AMD EPYC).", "PBEsol+U single point with band energies, 3 runs (21 atoms, 120 k-points, spin-polarised): from 13 s (bands at 15 k-points) to 24 s (bands at 90 k-points) on 16 vCPUs (AMD EPYC), summing to 51 s.", "PBEsol+U DFPT permittivity and Born charges with their ground state (21 atoms, 48 k-points, further k-points of its own for the field's response, spin-polarised): 95 s on 16 vCPUs (AMD EPYC).", "phono3py, harmonic phonons, after a fit of force constants to given forces (21 atoms, 350 q-points): 3.5 min on 16 vCPUs (AMD EPYC).", "phono3py, phonon Boltzmann transport by relaxation times with three-phonon scattering, after a fit of force constants to given forces (21 atoms, 350 q-points): 4.3 min on 16 vCPUs (AMD EPYC).", "Together these used 12 vCPU-hours."]}}